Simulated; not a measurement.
{"formula": "NaSi", "space_group": "C2/c", "property": "elastic stiffness", "method": {"name": "r²SCAN, from the stresses under strains of about 1% with the atoms relaxed, at 0 K", "program": "dft", "known_error": "In our tests of r²SCAN on semiconductors and insulators without moments, the bulk modulus was typically 6% from the measured one (167 crystals), and the shear modulus 4%, mostly too high (57)."}, "notes": ["The constants are the independent ones, in Voigt's notation, with x along a and y in the plane of a and b.", "The first three moduli are a polycrystal's, as Hill's means of Reuss's and Voigt's bounds, and they give the sound speeds and the Debye temperature. The hydrostatic bulk modulus is a single crystal's, in the limit of zero pressure. The minimum conductivity is Cahill's estimate of what vibrations alone would carry in the same solid fully disordered, at high temperature, and isn't the crystal's.", "An elastically stable crystal can still have unstable vibrations.", "The remaining notes are on the crystal's structure and ground state.", "The gap in r²SCAN is typically 20 to 30% too narrow, by our tests."], "caution": "Some of these results are doubtful; see the notes after them.", "structure": {"cell": {"a": 12.096, "b": 6.43, "c": 11.062, "beta": 118.26}, "sites": [["Na", "8f", 0.1348, 0.0907, 0.4563], ["Na", "8f", 0.1455, 0.3358, 0.1439], ["Si", "8f", 0.0644, 0.1973, 0.6912], ["Si", "8f", 0.0951, 0.4557, 0.8583]], "relaxed_in": "r²SCAN", "starting_structure": "a measured one from the Crystallography Open Database"}, "values": {"bulk_modulus_GPa": 20.5, "shear_modulus_GPa": 11.2, "young_modulus_GPa": 28.3, "poisson_ratio": 0.27, "elastically_stable": true, "elastic_constants_GPa": {"C11": 41.4, "C12": 12.8, "C13": 15.3, "C22": 24.9, "C23": 20.6, "C33": 45.7, "C44": 15.9, "C55": 17.7, "C66": 9.4, "C15": 9.5, "C25": 7.1, "C35": -1.1, "C46": 2.1}, "density_g_per_cm3": 1.79, "hydrostatic_bulk_modulus_GPa": 17.8, "bulk_modulus_bounds_GPa": [17.8, 23.3], "shear_modulus_bounds_GPa": [9.5, 12.8], "universal_anisotropy_index": 2.1, "bulk_over_shear_modulus": 1.84, "young_moduli_along_x_y_z_GPa": [30.5, 12.3, 23.9], "linear_compressibilities_along_x_y_z_per_TPa": [19.0, 41.1, -3.63], "longitudinal_sound_speed_km_per_s": 4.45, "transverse_sound_speed_km_per_s": 2.5, "mean_sound_speed_km_per_s": 2.78, "debye_temperature_K": 288, "minimum_lattice_thermal_conductivity_W_per_m_K": 0.64}, "measured": ["The measured bulk modulus is 24 ± 1 GPa, from the equation of state (quoted by Courac et al., Inorganic Chemistry, 2019).", "A bulk modulus that is fitted to volumes under pressure depends on how fast the fit lets it rise with pressure, and can be off by several per cent. At room temperature it also tends to lie below its value at 0 K."], "ground_state": {"method": "r²SCAN", "program": "dft", "energy_above_hull_meV_per_atom": 0, "magnetic_order": "none"}, "notes_on_the_results": {"notes": ["The crystal is so anisotropic that its polycrystal's shear modulus, and what follows from that, is only a rough guide."]}, "run_times": {"this_property": ["r²SCAN relaxation in a fixed cell for the elastic constants, 5 runs (16 atoms, 60 k-points, 4 steps): 8 to 20 s each on 16 vCPUs, summing to 60 s.", "r²SCAN relaxation in a fixed cell for the elastic constants, 4 runs (16 atoms, 60 k-points): from 20 s (2 steps) to 53 s (4 steps) on 4 vCPUs, summing to 2.4 min.", "Together these used 26 vCPU-minutes."]}}